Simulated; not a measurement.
{"property": "migration barrier of a dopant or an impurity", "host": "BN", "host_structure": "zinc-blende", "guest": "H", "defect": "interstitial H", "charge": 1, "unpaired_electrons": 0, "choice_of_charge": "A rough first look in r²SCAN tried the charges +1 and −1. This one was taken as the lowest of those over part of the gap. It needn't be the stable one at a given Fermi level.", "definition": "The highest point of the lowest path that was found on which the guest can travel without end in at least one direction, counted from the defect's lowest form (a form is a relaxed local minimum), at a fixed charge and spin. As for diffusion in equilibrium, the path needn't pass through that form, though a guest that starts there has to get out of it first. The guest may take a host atom's site while that atom stays beside it (within 3.3 Å for the lowest form, unless the path has a lower one, and about 4.7 Å on the way, or 0.3 Å more in the larger cell). It leaves out the energy to form the defect, and any trapping at others.", "method": "Plane-wave PAW DFT in our DFT code, on the host's r²SCAN lattice, with the supercell fixed and all atoms free. Forms were relaxed from many starts and joined by climbing-image elastic bands, in r²SCAN at 420 eV, in 128 sites with one mean-value k-point. The search then went on from its low forms and hops in 432 sites with the Γ point. In all it took 54 relaxations and 47 bands in r²SCAN. r²SCAN's barrier is from single points on the deciding structures, at 520 eV with one mean-value k-point. HSE06's adds to each of those the change from r²SCAN to HSE06 in the 128-site cell, where both relaxed the forms and the bands. HSE06 had no search of its own. The barrier has no spin polarisation. Single points at 420 eV, with the searches' k-points, then tested the lowest form and the highest saddle against r²SCAN's triplet and, if that lay under 2.5 eV above, against a start with opposite spins. Warnings about magnetism can come from those. A charged cell has a uniform background, and no correction, which would nearly cancel in a barrier. There is no zero-point, thermal, spin–orbit or added dispersion term.", "known_errors": "Against measured barriers of interstitials, r²SCAN missed 13 in covalent semiconductors, mostly silicon, by 0.11 eV on average (at worst 0.75 too low); 5 of H, Li and He in TiO₂, SnO₂ and In₂O₃ by 0.42 eV on average (at worst 1.15 too low); and 10 loosely measured ones, most in nitrides, by 0.43 eV on average (at worst 1.15 too low). HSE06 did about as well. None was of a halogen or in HfO₂, ZrO₂ or Al₂O₃, and a measured barrier can include trapping or be along a harder direction. The search can miss a lower form or path. A second one, with other random starts and twice the effort, moved 3 of 97 barriers by over 0.1 eV. VASP, on the same structures, came within 0.02 eV of 18 r²SCAN barriers of closed-shell defects in hosts with a gap, on average, and 0.11 at worst.", "migration_barrier_eV": {"r2SCAN": 0.39, "HSE06": 0.37}, "r2SCAN_barrier_is_for_travel": "in all three dimensions", "directions": {"about": "These are r²SCAN's as relaxed, and those by extent count from form A. Directions and planes are in the conventional cell, and stand for their equivalents, which together may span more dimensions than one path does. All but the lowest had a lighter search, and so are upper bounds.", "r2SCAN_barriers_by_extent_of_travel_eV": {"in all three dimensions": 0.39}}, "path": {"about": "Structures and energies here are r²SCAN's as relaxed, before the final single points, and energies count from form A. A letter stands for all of a form's copies by symmetry, and a hop may be taken either way. Up to five of the lowest forms are listed, with those on the path. Other atoms than those named may lie well off their sites.", "forms": {"A": {"r2SCAN_energy_eV": 0.0, "is": "H 0.8 Å from a site of N. Nearest to the guest are 1 N at 1.00 Å, 1 B at 1.40 Å, 1 N at 1.76 Å and 2 B at 1.87 Å."}}, "hops": [{"hop": 1, "between": ["A", "A"], "largest_moves": "H by 1.5 Å", "r2SCAN_energies_along_it_eV": [0.0, 0.0, 0.39, 0.12, 0.0], "is_the_highest": true}, {"hop": 2, "between": ["A", "A"], "largest_moves": "H by 1.2 Å", "r2SCAN_energies_along_it_eV": [0.0, 0.21, 0.04, 0.03, 0.0]}], "a_sequence_of_hops_that_repeats": [1, 2], "at_the_highest_saddle": "Nearest to the guest are 2 N at 1.28 Å, 1 B at 1.35 Å, 4 B at 1.96 Å and 2 N at 2.01 Å."}, "r2SCAN_as_relaxed_by_sites_in_the_supercell_eV": {"128": 0.38, "432": 0.39, "128, for the larger cell's form and saddle": 0.34}, "structures": {"about": "The cells are the host's r²SCAN ones. The atoms are those within 4.5 Å of the guest, in Å from it, as r²SCAN relaxed them. The saddle needn't lie beside the lowest form.", "space_group": "F-43m (216)", "conventional_cell_ang": [[3.61, 0.0, 0.0], [0.0, 3.61, 0.0], [0.0, 0.0, 3.61]], "supercell_ang": [[0.0, 10.829, 10.829], [10.829, 0.0, 10.829], [10.829, 10.829, 0.0]], "lowest_form": ["H 0.00 0.00 0.00", "N -0.70 0.70 0.18", "B 0.55 -0.55 -1.16", "N 1.24 -1.24 -0.01", "B -1.55 -0.31 1.00", "B 0.31 1.55 1.00", "N -0.56 -1.24 -1.81", "N 1.24 0.56 -1.81", "N 1.22 0.59 1.83", "N -0.59 -1.22 1.83", "B -1.51 1.51 -0.89", "B 2.14 -0.31 0.92", "B 0.31 -2.14 0.92", "N -2.38 -1.22 0.03", "N 1.22 2.38 0.03", "B -1.48 -2.14 -0.87", "B 2.14 1.48 -0.87", "B 0.32 -0.32 2.74", "N -0.58 2.37 -1.78", "N -2.37 0.58 -1.78", "N -0.58 -3.03 0.02", "N 3.03 0.58 0.02", "B -1.48 -0.31 -2.70", "B 0.31 1.48 -2.70", "N -2.42 0.59 1.87", "N -0.59 2.42 1.87", "B 2.17 -2.17 -0.91", "N -2.39 2.39 0.03", "B -3.29 -0.32 -0.88", "B 0.32 3.29 -0.88", "B -1.50 1.50 2.76", "B 0.34 -2.18 -2.74", "B 2.18 -0.34 -2.74", "N -0.58 0.58 -3.60", "N -0.58 0.58 3.64", "N 1.22 -3.02 1.82", "N 3.02 -1.22 1.82", "B -3.31 1.49 0.94", "B -1.49 3.31 0.94", "N 1.24 -3.05 -1.80", "N 3.05 -1.24 -1.80", "B -1.49 -2.13 2.74", "B 2.13 1.49 2.74", "N 1.24 -1.24 -3.61", "N 1.22 -1.22 3.63", "B -3.29 -2.13 0.93", "B 2.13 3.29 0.93", "B 0.33 -3.95 -0.89", "B 3.95 -0.33 -0.89", "B 2.12 -2.12 2.73", "N -4.19 0.58 0.02", "N -0.58 4.19 0.02", "N -2.38 -3.02 -1.78", "N 3.02 2.38 -1.78", "N -2.38 -3.03 1.83", "N 3.03 2.38 1.83", "N 3.04 -3.04 0.01", "B -1.49 -3.94 0.93", "B 3.94 1.49 0.93", "B 0.32 3.31 2.75", "B -3.31 -0.32 2.75", "N -2.38 -1.22 -3.59", "N 1.22 2.38 -3.59", "B -3.29 1.48 -2.69", "B -1.48 3.29 -2.69"], "highest_saddle": ["H 0.00 0.00 0.00", "N 0.25 0.89 0.89", "N 0.25 -0.89 -0.89", "B 1.35 0.00 0.00", "B -0.66 -0.02 1.85", "B -0.66 1.85 -0.02", "B -0.66 -1.85 0.02", "B -0.66 0.02 -1.85", "N -1.54 -0.91 0.91", "N -1.54 0.91 -0.91", "B -2.45 0.00 0.00", "N 2.11 -0.91 0.91", "N 2.11 0.91 -0.91", "B 1.18 -1.81 1.81", "B 1.18 1.81 -1.81", "B 1.21 1.82 1.82", "B 1.21 -1.82 -1.82", "N 0.27 -0.90 2.71", "N 0.27 -2.71 0.90", "N 0.27 2.71 -0.90", "N 0.27 0.90 -2.71", "N -1.53 0.90 2.71", "N -1.53 2.71 0.90", "N -1.53 -2.71 -0.90", "N -1.53 -0.90 -2.71", "B 3.01 0.01 1.82", "B 3.01 1.82 0.01", "B 3.01 -1.82 -0.01", "B 3.01 -0.01 -1.82", "N 2.08 0.90 2.70", "N 2.08 2.70 0.90", "N 2.08 -2.70 -0.90", "N 2.08 -0.90 -2.70", "B -2.44 1.81 1.81", "B -2.44 -1.81 -1.81", "B -2.45 -1.82 1.82", "B -2.45 1.82 -1.82", "N -3.34 0.90 0.90", "N -3.34 -0.90 -0.90", "B 1.18 0.00 3.62", "B 1.18 -3.62 0.00", "B 1.18 0.00 -3.62", "B 1.18 3.62 0.00", "N 0.28 2.70 2.70", "N 0.28 -2.70 -2.70", "B -0.63 1.80 3.61", "B -0.63 3.61 1.80", "B -0.63 -3.61 -1.80", "B -0.63 -1.80 -3.61", "B -0.63 -1.81 3.62", "B -0.63 -3.62 1.81", "B -0.63 3.62 -1.81", "B -0.63 1.81 -3.62", "N 3.90 0.90 0.90", "N 3.90 -0.90 -0.90", "N -1.53 -2.71 2.71", "N -1.53 2.71 -2.71", "N 2.08 -2.70 2.70", "N 2.08 2.70 -2.70", "B -2.44 0.00 3.62", "B -2.44 -3.62 0.00", "B -2.44 3.62 0.00", "B -2.44 0.00 -3.62", "N -3.34 -0.90 2.71", "N -3.34 -2.71 0.90", "N -3.34 2.71 -0.90", "N -3.34 0.90 -2.71"]}, "warnings_in_any_run_including_those_set_aside": {"cutoff_below_recommended": "The cutoff of 420 eV is below the recommended 500 eV.", "neb_end_point": "The last end point has a residual force of 0.0756 eV/Å, so the barrier from this end point is underestimated.", "lost_moment": "An atom or the cell lost its initial magnetic moment."}, "run_times": ["a first look at one charge, with several r²SCAN relaxations side by side, in our DFT code (129 atoms): 62 s on 16 vCPUs (AMD EPYC).", "a stretch of the search, which is many r²SCAN relaxations and elastic bands, in our DFT code, 2 runs (129 to 433 atoms): 707 to 1,986 s each on 16 vCPUs (AMD EPYC).", "r²SCAN single point, in our DFT code, 2 runs (129 atoms): 14 to 15 s each on 16 vCPUs (AMD EPYC).", "r²SCAN single point, at the higher cutoff and on the finer mesh, in our DFT code, 3 runs (433 atoms): 56 to 67 s each on 16 vCPUs (AMD EPYC).", "relaxations in r²SCAN and then in HSE06, in our DFT code (129 atoms): 53 s on 16 vCPUs (AMD EPYC).", "elastic bands in r²SCAN and then in HSE06, with their ends' relaxations, in our DFT code, 2 runs (129 atoms): 228 to 245 s each on 16 vCPUs (AMD EPYC).", "HSE06 single point, in our DFT code (129 atoms): 34 s on 16 vCPUs (AMD EPYC).", "r²SCAN single points that test a closed shell against spin-polarised states, in our DFT code, 3 runs (129 to 433 atoms): 33 to 116 s each on 16 vCPUs (AMD EPYC)."]}